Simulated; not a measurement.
{"formula": "Cu2PdAsSe4", "space_group": "I-4", "property": "electric field gradients and quadrupole couplings", "method": {"name": "r²SCAN", "program": "dft", "known_error": "In our tests on 74 crystals, 83 quadrupole couplings of various elements lay typically 10% from the measured ones, and within 25% four times in five, though small ones can be far off."}, "notes": ["The gradients are for atoms at rest. Vzz is the tensor's principal value of largest size. A coupling is the size of eQVzz/h, for the isotope's tabulated quadrupole moment Q (Stone, IAEA, INDC(NDS)-0833, 2021). A site's number counts its element's sites in the structure's order."], "caution": "Some of these results are doubtful; see the notes after them.", "values": {"sites": {"Cu1": {"Vzz_1e21_V_per_m2": -1.43, "asymmetry": 0.0, "Vzz_axis": "along c", "isotope": "63Cu", "quadrupole_coupling_size_MHz": 7.63, "highest_NQR_line_MHz": 3.82}, "Cu2": {"Vzz_1e21_V_per_m2": 1.91, "asymmetry": 0.0, "Vzz_axis": "along c", "isotope": "63Cu", "quadrupole_coupling_size_MHz": 10.1, "highest_NQR_line_MHz": 5.07}, "Pd": {"Vzz_1e21_V_per_m2": null}, "As": {"Vzz_1e21_V_per_m2": 1.53, "asymmetry": 0.0, "isotope": "75As", "quadrupole_coupling_size_MHz": 11.5, "highest_NQR_line_MHz": 5.74}, "Se": {"Vzz_1e21_V_per_m2": 33.0, "asymmetry": 0.11}}}, "structure": {"cell": {"a": 5.522, "c": 11.59}, "sites": [["Cu", "2a", 0, 0, 0], ["Cu", "2c", 0, 0.5, 0.25], ["Pd", "2b", 0, 0, 0.5], ["As", "2d", 0, 0.5, 0.75], ["Se", "8g", 0.2372, 0.2519, 0.1238]], "relaxed_in": "r²SCAN", "starting_structure": "a calculated one from the Alexandria database"}, "ground_state": {"method": "r²SCAN", "program": "dft", "energy_above_hull_meV_per_atom": 123, "magnetic_order": "none"}, "notes_on_the_results": {"notes": ["In 10²¹ V/m², Vzz comes out as −1.1 (asymmetry 0.00) at Pd. That isn't given as a value, since it's what is left of large parts that cancel, on which our codes have disagreed.", "By Löwdin's projections, Cu1's d orbitals hold 9.72 electrons, and dxy + dx²−y² − (dxz + dyz)/2 − dz² is +0.01, with z along the axis of Vzz; Cu2's d orbitals hold 9.73 electrons, and dxy + dx²−y² − (dxz + dyz)/2 − dz² is +0.03, with z along the axis of Vzz. These counts move charge from anions to cations, so they compare only between sites with like neighbours, and to about 0.03 electron. A positive imbalance makes Vzz more positive, but uneven p orbitals, which aren't counted, often outweigh it.", "At As and Se, a coarser mesh of k-points may change the gradient by up to a quarter, or by 0.04 × 10²¹ V/m² where it is small."]}, "run_times": {"this_property": ["r²SCAN single point with electric field gradients, 2 runs (8 atoms): 29 s (1,024 k-points) and 47 s (2,304 k-points) on 16 vCPUs (Intel Xeon).", "r²SCAN single point (8 atoms, 600 k-points): 92 s on 4 vCPUs (Intel Xeon).", "Together these used 26 vCPU-minutes."]}}